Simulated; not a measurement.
{"formula": "FeP3", "space_group": "Im-3", "property": "optical response and colour of a metal", "method": {"name": "r²SCAN", "program": "dft", "known_error": "In our tests on 21 metals, its reflectance near 633 nm missed the measured one by 4 percentage points in the median, but by 19 to 28 in copper, TiN and AuAl₂, and in an earlier test by 38 in VN."}, "notes": ["The spectrum is that of independent particles, without local fields or spin–orbit coupling. The free electrons' damping isn't calculated, but taken as 0.1 eV. The transitions between bands are smeared by 0.1 eV, and their lifetimes, which would smooth peaks and dips, are left out.", "A reflectance is a flat surface's at normal incidence, and the colour is that of its mirror reflection in daylight. They and ε are means over polarisations. The film is free-standing and has that mean ε, and the sunlight is AM1.5G. The sphere is far smaller than the wavelength, and a value for a range is a mean over photon energy.", "These are the figures of the magnetic order that is given, and can change much with that order. The plasma energy and colour can be far off if the moments are false.", "The lowest plasmon is taken as the first energy at which ε₁ rises through zero with an ε₂ under 2, or under 5 if that zero is sharp. The strongest peak of energy loss can lie far higher. Over 8 eV ε₁ often grazes zero, so the plasmon can be many eV wide, and another zero could have counted. Its energy hasn't been tested against measurement.", "The remaining notes are on the crystal's structure and ground state.", "r²SCAN puts the magnetic metals Cr, Fe and Co too low in energy beside many of their compounds, so one that has been made can seem unstable, most of all where that element is among its competing phases.", "r²SCAN can give a metal moments that are too large, or that the real one lacks, and can choose the wrong order."], "values": {"unscreened_plasma_energy_of_free_electrons_eV": 1.74, "lowest_plasmon_eV": 21.67, "interband_onset_eV": null, "reflectance_percent": {"450 nm": 44, "550 nm": 41, "633 nm": 38, "650 nm": 38}, "permittivity_at_633_nm": {"ε1": 16, "ε2": 6.6}, "interband_ε2": {"0.5 eV": 17, "0.75 eV": 21, "1 eV": 17, "1.25 eV": 7.6, "1.5 eV": 5.7, "2 eV": 6.7, "3 eV": 15, "5 eV": 16}, "colour_CIELAB": {"L*": 70, "a*": -1, "b*": -4, "C*": 4}, "sunlight_absorbed_by_an_opaque_piece_percent": 59, "daylight_through_a_10_nm_film_percent": 35, "absorption_of_a_small_sphere_in_water_um2_per_um3": {"400 to 700 nm": 4.7, "700 to 1350 nm": 4.5}, "mean_interband_ε2_from_800_to_2500_nm": 14}, "structure": {"cell": {"a": 7.783}, "sites": [["Fe", "8c", 0.25, 0.25, 0.25], ["P", "24g", 0, 0.1448, 0.3517]], "relaxed_in": "r²SCAN", "starting_structure": "a guess, made by putting other elements into another crystal's structure, and relaxing or resizing it with learned potentials"}, "ground_state": {"method": "r²SCAN", "program": "dft", "energy_above_hull_meV_per_atom": 96, "magnetic_order": "ferromagnetic"}, "notes_on_the_results": {"notes": ["The mean ε₁ first rises through zero at 0.30 eV, but with an ε₂ of 33 that is too damped to count as a plasmon. The lowest zero that is sharp, or has little loss, is the plasmon at 21.67 eV.", "Up to 8 eV, the mean ε₂ of the transitions between bands has local peaks of 24 at 0.8 eV and 25 at 3.4 eV. It is already over 1 at 0.3 eV, the lowest energy that is looked at, so no onset is given. A clear window, in which it stays under 1 just above the plasmon, is looked for only where the plasmon lies under 5 eV.", "Between 0.5 and 5 eV, a small sphere of it in water absorbs with its most prominent peak at 1.12 eV, where its cross-section for each volume is 6.6 μm² per μm³ and ε is 5.2 + 11i. By 5 eV that cross-section has risen further, to 33. The sphere's plasmon needs ε₁ near −3.5 and a small ε₂.", "The remaining notes are on the crystal's structure and ground state.", "Another structure of this formula, one built by analogy with a form of RuP₃, in space group P-1, lies 68 meV per atom below the crystal."]}, "run_times": {"this_property": ["r²SCAN single point with independent-particle optics (16 atoms, 8×8×8 k-mesh, 156 bands, k·p interpolation between the k-points, spin-polarised): 73 s on 16 vCPUs (Intel Xeon)."]}}